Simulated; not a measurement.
{"material": "amorphous Zn₇₅In₁₇Sn₈ oxide", "nominal_atomic_percent": {"In": 7.85, "O": 53.81, "Sn": 3.7, "Zn": 34.64}, "how_its_cells_were_made": "The learned potential PET-MAD-S 1.6 cooled 6 melts of about 101 atoms (starting temperature 2400 to 3000 K) at 54 to 200 K/ps, with its pressure corrected to DFT's, to 45% of their starting temperature, and then to 300 K in a few ps. VASP, in r²SCAN+rVV10 without spin, then relaxed each glass's atoms and volume at 0 K. Springs kept the hot anions from pairing. So fast a quench leaves more disorder than a real glass has, and the composition may really crystallise or unmix.", "cell": "Number 3 of 6. One cell's values scatter about the glass's.", "atoms_in_the_cell": {"In": 8, "O": 55, "Sn": 4, "Zn": 35}, "structure": {"method": "A learned potential's quench, last relaxed in r²SCAN+rVV10 by our DFT code.", "cubic_cell_side_angstrom": 10.833, "positions_angstrom": {"In": [[5.3, 1.1, 6.79], [2.32, 8.51, 10.11], [3.97, 9.9, 4.45], [10.43, 7.9, 0.75], [6.93, 5.87, 6.47], [9.65, 8.69, 8.69], [7.6, 2.83, 7.18], [4.16, 7.43, 6.69]], "O": [[2.73, 6.43, 9.84], [1.63, 7.72, 1.29], [0.81, 10.75, 6.78], [0.16, 8.31, 4.63], [8.33, 7.22, 7.93], [7.29, 0.76, 6.11], [1.22, 1.83, 8.78], [8.56, 6.42, 5.14], [0.14, 4.06, 4.42], [5.33, 10.06, 2.95], [6.66, 1.94, 3.02], [7.69, 3.98, 5.45], [5.19, 6.05, 5.22], [10.53, 9.86, 1.95], [0.52, 1.21, 0.57], [1.1, 4.57, 1.26], [5.4, 3.1, 6.31], [5.66, 8.98, 5.65], [2.31, 9.68, 3.26], [2.73, 10.38, 0.25], [6.61, 1.74, 8.67], [9.65, 2.35, 7.01], [6.99, 7.61, 2.42], [9.26, 0.04, 8.69], [6.04, 3.31, 0.53], [9.87, 6.29, 2.09], [3.36, 2.55, 0.38], [7.81, 0.24, 0.76], [8.58, 8.36, 10.65], [0.38, 9.3, 9.97], [9.43, 2.38, 2.37], [9.79, 0.72, 4.63], [2.79, 5.72, 7.05], [10.6, 6.25, 9.86], [6.13, 6.3, 10.51], [3.93, 1.06, 8.45], [8.61, 3.99, 0.18], [8.09, 9.82, 3.38], [4.58, 3.99, 8.94], [2.9, 8.4, 5.43], [1.67, 1.66, 2.99], [4.13, 5.59, 1.84], [8.99, 9.37, 6.48], [3.55, 8.84, 8.46], [5.62, 6.7, 7.92], [5.33, 0.48, 10.69], [10.78, 4.95, 7.15], [6.58, 9.54, 8.71], [2.06, 5.97, 3.98], [3.63, 0.76, 5.58], [4.19, 3.49, 3.63], [7.73, 4.63, 8.21], [0.35, 7.75, 7.48], [7.01, 4.81, 2.77], [2.22, 3.04, 6.26]], "Sn": [[9.7, 0.41, 6.64], [7.71, 3.21, 1.8], [5.03, 2.31, 9.87], [1.54, 10.7, 1.83]], "Zn": [[4.52, 5.89, 9.39], [1.31, 6.23, 8.36], [9.4, 5.64, 8.46], [5.95, 0.48, 1.7], [2.46, 5.96, 0.9], [9.93, 9.65, 3.87], [9.8, 7.57, 6.0], [9.55, 0.71, 1.38], [7.81, 9.15, 1.45], [4.38, 3.62, 1.7], [7.08, 4.69, 10.03], [0.51, 3.16, 7.59], [2.27, 1.13, 7.12], [6.53, 8.76, 3.91], [10.2, 4.96, 0.44], [0.49, 5.33, 2.99], [3.96, 5.52, 3.85], [1.55, 2.77, 1.29], [6.03, 3.56, 4.4], [9.5, 4.6, 5.49], [5.92, 6.25, 1.6], [6.91, 7.65, 9.31], [1.28, 8.97, 6.26], [2.52, 1.17, 10.04], [3.86, 4.04, 7.1], [1.56, 4.98, 5.66], [2.92, 2.31, 4.49], [7.77, 0.77, 4.13], [8.27, 6.31, 3.21], [7.47, 0.2, 9.68], [7.09, 9.48, 6.82], [1.75, 7.85, 3.58], [0.07, 0.46, 9.6], [10.71, 2.24, 3.85], [4.75, 10.07, 9.27]]}}, "density": {"method": "The volume that VASP's r²SCAN+rVV10 gave after the learned potential's quench.", "known_error": "It was 4% from the measured density (root mean square) in 45 oxide glasses and dense films.", "g_per_cm3": 5.96}, "thermal_conductivity": {"method": "Calculated by the harmonic theory of Allen and Feldman, in r²SCAN+rVV10 without spin, by our plane-wave PAW DFT code. That relaxed the cell's atoms again at its volume, to 0.003 eV/Å, and found its force constants by perturbation theory, at 500 eV and Γ. They were interpolated to 4×4×4 wavevectors, with the long-ranged forces of the Born charges. A mode's diffusivity sums its couplings to the others by the heat flux, and we gave that sum's delta function a Gaussian's standard deviation of 0.9 meV, which is four spacings of the lower half of the modes. The modes have Bose–Einstein statistics, and the structure is frozen at every temperature. Anharmonicity, the long free paths of sound waves, any electrons' heat and a film's interfaces are left out.", "known_error": "It usually reads low, and it failed its check on films. For about 55 bulk oxide glasses at room temperature, it gave a median 0.8 of the measured value, and 0.65 to 1.1 for eight in ten. About a quarter of those were measured as diffusivities, which we multiplied by our own heat capacities. For 19 oxide and nitride films the median was 0.8 too, but that range was 0.5 to 1.6, and it predicted the changes between one laboratory's films no better than assuming none. In–Zn and In–Ga–Zn oxides read 0.45 to 0.75, and no oxide of Hf or Zr could be checked. Other temperatures are nearly unchecked, and the cold values can be much lower still, as Si₃N₄'s was at 100 K.", "at_300_k_w_per_m_k": 0.808, "along_x_y_and_z_at_300_k_w_per_m_k": [0.855, 0.754, 0.815], "by_temperature_w_per_m_k": {"100 K": 0.479, "150 K": 0.616, "200 K": 0.707, "250 K": 0.767, "300 K": 0.808, "400 K": 0.856, "500 K": 0.882, "600 K": 0.897}}, "dielectric_response": {"method": "Perturbation theory in r²SCAN+rVV10 by our DFT code, on a shifted 2×2×2 mesh, with the ions' part from the harmonic modes at Γ. One soft mode can dominate that part in a cell.", "known_error": "These weren't themselves checked against measurements. In 356 oxide cells both constants were a median 2% above those of a method in VASP, whose static constant erred by about 25% against measured oxides. That one was 1.6 to 1.8 times too high for five of nine films with much La or Zr, and only 0.4 to 0.6 of the four highest measured constants, those of Nb₂O₅, SrTa₂O₆, LaLuO₃ and a bismuth borate.", "electronic_dielectric_constant": 4.37, "static_dielectric_constant": 14.4, "mean_born_charges_e": {"In": 3.16, "O": -2.09, "Sn": 3.81, "Zn": 2.13}}, "notes_on_the_results": {"remarks": ["2 of the 6 melts showed Bragg peaks at first, and ended amorphous only when cooled again, faster."]}, "run_times": ["r²SCAN+rVV10 relaxation, perturbation theory with a field and Allen–Feldman sums in our DFT code (102 atoms): 667 s on 16 vCPUs (AMD EPYC)."]}